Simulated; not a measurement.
{"material": "amorphous SiO₂/largely crystalline HfO₂ with an oxide layer of 75% Be and 25% Ta", "family": "dipole layers between amorphous silica and largely crystalline hafnia", "design": {"dopant": "Be", "codopant": "Ta", "share": 25}, "added_cations_1e14_per_cm2": {"Be": 5.44, "Ta": 1.81}, "method": "Learned potentials made this structure. NEP89 quenched the two films, and PET-MAD relaxed them, and then, with every mass set to 25 u, melted the middle of the stack at 5000 K, held it at 3200 K for 4.5 ps, cooled it to 1400 K in 9 ps and then to 100 K, and relaxed it. r²SCAN at 500 eV (PAW, Γ point, dipole correction) then relaxed it for up to 12 steps, towards 0.12 eV/Å. Atoms tagged 0 stayed where the potentials put them, and those tagged 2 moved as one body. The undoped stacks' and crystalline oxides' values were calculated beforehand in the DFT code, with the same PAW files. A threshold shift is the vacuum step of a blank, which is the same stack with a layer of HfO₂, less this stack's.", "check_against_measurements": "This method missed its check: for six elements, differences between mean shifts were 0.32 V off, where 0.25 was allowed and predicting no change gives 0.44. That supports a large change's direction, and not its size. The other quantities are unchecked. No measured shift was compared for Be.", "limits": "There is no silicon channel, gate metal or fixed charge, and the layer was put at the interface by hand. The potentials have no explicit long-range electrostatics. PET-MAD's energies favour large dipoles more than r²SCAN's do, so it probably exaggerates differences between layers. The slab's free faces can set its gap. The melt's height is fixed by an assumed volume for each oxide, which the added thickness mostly repeats.", "note": "This is one small glass. Its step scatters from glass to glass by 0.6 to 1.2 V, depending on the layer, so only the mean of many is a prediction. A state's shares are as the DFT code divides it among the atoms, and another division would give other shares.", "zero_of_the_shifts": "The blank only adds HfO₂ to HfO₂, which should shift nothing, yet its vacuum step lies 0.26 ± 0.05 V from that of the stack with no layer, for an unknown cause. So the zero of these shifts is unsure by about that much, and those from the blank were mostly more negative than the measured ones.", "threshold_shift_of_all_cells_V": {"mean": 0.172, "standard_error": 0.075, "cells": 128, "mean_from_the_stack_with_no_layer": 0.437}, "r2SCAN": {"vacuum_step_hafnia_less_silica_eV": -0.354, "slab_gap_eV": 4.527, "highest_filled_state_shares": {"Si": 0.0, "O": 0.95, "Hf": 0.05, "Be": 0.0, "Ta": 0.0}, "lowest_empty_state_shares": {"Si": 0.0, "O": 0.4, "Hf": 0.55, "Be": 0.0, "Ta": 0.04}, "threshold_shift_V": -1.173, "largest_force_left_eV_per_angstrom": 0.109, "dopants": {"Be": {"effective_coordination_number": 2.98, "oxygen_bond_angstrom": 1.553, "share_of_its_oxygens_on_Si": 0.38, "share_of_its_oxygens_on_Hf": 0.44}, "Ta": {"effective_coordination_number": 4.81, "oxygen_bond_angstrom": 1.923, "share_of_its_oxygens_on_Si": 0.0, "share_of_its_oxygens_on_Hf": 0.56}}, "Si_O_Si_bridges": 46, "oxygens_on_one_Si": 4, "O_O_bonds": 0}, "structure_from_the_learned_potentials": {"cell_angstrom": [10.5, 10.5, 28.0], "elements": "Si O O O O O O O O O Si O Si O O Si Si Si O O O O Si O O O O O Si O O Si O O O Si Si O O O O O O O O Si O Si O O Si Si Si O Si Si Si Si O O Si O O Si O O O Si O O Si O O O Hf Hf Hf O O Hf Hf O O O O Hf O O O Hf O O Hf O O O Hf O O Hf Hf Hf O Hf O O O O Hf O Hf O O O Hf Hf O O O O Hf O Hf O Hf O O O O Hf O O O O O O O Hf O O O O Hf Hf Be Be Ta Ta O O O O O Be O O O Be Be Be O O O", "tags": "1011111110001011000010010010010011111100010010001011111110001100110001112112111111112222111212121212212112212222211121222121221212221121112112221111111111111111111", "positions_angstrom": [[6.813, 4.376, 11.7], [1.604, 3.578, 8.554], [8.762, 1.57, 9.797], [0.414, 2.765, 10.654], [7.936, 5.508, 11.824], [8.106, 9.589, 9.624], [7.318, 0.365, 11.76], [5.938, 4.658, 10.319], [5.555, 9.447, 10.482], [5.848, 6.997, 8.917], [1.526, 3.075, 7.021], [8.261, 9.441, 5.29], [8.343, 1.563, 11.387], [1.726, 1.472, 6.955], [9.977, 7.053, 11.791], [0.886, 6.787, 11.072], [8.939, 3.014, 5.936], [4.393, 4.19, 6.963], [9.164, 0.213, 7.413], [5.529, 4.785, 5.904], [4.112, 1.2, 10.198], [5.599, 0.946, 6.118], [9.341, 0.075, 5.795], [0.951, 2.49, 15.748], [7.541, 5.536, 7.474], [2.897, 3.779, 6.357], [2.032, 1.185, 11.903], [0.413, 10.182, 5.533], [8.28, 0.438, 8.733], [2.027, 6.814, 12.332], [4.138, 5.215, 8.196], [7.196, 8.347, 5.922], [1.029, 5.311, 10.459], [7.549, 8.164, 11.692], [0.637, 0.067, 10.009], [0.599, 1.233, 11.155], [1.514, 9.334, 9.401], [8.446, 9.698, 14.587], [1.435, 9.415, 7.773], [3.192, 10.084, 5.885], [8.231, 4.339, 5.232], [7.597, 2.954, 11.713], [5.116, 2.912, 7.658], [6.744, 0.899, 8.448], [8.438, 6.769, 9.627], [7.1, 5.345, 5.914], [7.702, 2.66, 6.959], [7.386, 6.855, 8.418], [2.998, 9.36, 10.031], [7.171, 6.848, 5.234], [1.506, 3.815, 10.118], [4.975, 5.734, 9.518], [3.395, 1.993, 11.428], [4.347, 2.177, 12.641], [4.351, 10.181, 9.71], [8.455, 6.899, 11.251], [7.103, 9.503, 10.913], [1.708, 10.411, 6.517], [7.702, 8.119, 7.451], [9.097, 1.572, 5.144], [4.851, 4.719, 14.239], [0.409, 10.261, 15.248], [4.488, 10.1, 8.114], [6.295, 1.896, 7.256], [1.01, 7.882, 9.909], [9.771, 1.07, 12.095], [5.653, 8.899, 5.94], [4.717, 10.113, 6.505], [10.487, 3.394, 6.447], [2.917, 3.449, 10.824], [3.721, 6.568, 12.232], [3.955, 6.292, 10.663], [4.722, 6.046, 22.856], [8.982, 6.158, 18.927], [5.114, 6.012, 17.504], [6.161, 9.549, 21.329], [10.383, 2.699, 17.582], [6.447, 4.444, 17.259], [7.216, 10.032, 16.837], [7.87, 0.819, 18.636], [2.596, 7.8, 18.733], [1.156, 5.101, 14.648], [7.12, 1.991, 16.885], [6.41, 6.053, 19.233], [2.28, 6.048, 22.805], [0.911, 2.548, 21.324], [9.973, 9.548, 22.856], [5.046, 0.799, 21.038], [1.138, 6.043, 19.181], [5.2, 2.744, 17.423], [9.166, 7.808, 16.793], [10.295, 7.798, 21.041], [5.233, 9.375, 17.377], [5.047, 7.797, 21.042], [8.995, 1.601, 14.552], [10.296, 4.299, 21.04], [0.1, 9.572, 17.394], [2.28, 2.548, 22.797], [6.64, 7.526, 17.23], [8.827, 4.296, 22.433], [6.164, 2.548, 21.334], [7.791, 4.331, 18.725], [9.973, 6.047, 22.856], [7.876, 7.857, 18.805], [3.79, 9.492, 18.953], [5.046, 4.297, 21.042], [2.322, 0.796, 20.842], [9.274, 4.364, 17.22], [0.912, 6.049, 21.33], [2.281, 9.552, 22.802], [3.574, 4.295, 22.43], [7.532, 2.55, 22.812], [7.574, 4.293, 20.849], [3.509, 5.214, 13.263], [2.588, 4.317, 18.75], [10.437, 6.105, 17.522], [7.574, 0.803, 20.849], [1.179, 2.594, 19.121], [7.573, 7.798, 20.848], [4.722, 9.547, 22.853], [3.574, 0.796, 22.427], [6.358, 2.536, 19.171], [6.161, 6.046, 21.332], [5.686, 8.736, 15.293], [3.576, 7.796, 22.431], [7.531, 9.551, 22.802], [6.437, 9.536, 19.145], [2.324, 4.299, 20.843], [1.226, 9.542, 19.167], [8.826, 7.797, 22.432], [9.975, 2.546, 22.853], [10.295, 0.797, 21.038], [1.181, 7.77, 17.242], [6.041, 1.121, 14.361], [4.722, 2.545, 22.856], [3.684, 6.051, 19.029], [3.928, 4.352, 17.212], [2.824, 0.734, 18.775], [7.532, 6.049, 22.804], [9.057, 9.508, 18.851], [7.222, 7.01, 14.299], [2.324, 7.797, 20.847], [0.911, 9.548, 21.328], [8.827, 0.797, 22.432], [1.991, 5.618, 13.619], [1.182, 0.98, 15.765], [7.579, 8.247, 15.528], [7.512, 0.909, 15.375], [9.5, 0.88, 17.271], [1.677, 0.511, 17.173], [5.923, 4.539, 13.032], [5.045, 5.986, 15.225], [8.897, 2.575, 19.036], [9.711, 0.198, 14.423], [4.006, 7.755, 17.195], [4.746, 3.29, 14.993], [1.254, 4.49, 17.173], [1.27, 3.99, 15.62], [4.999, 2.129, 13.956], [5.487, 7.383, 14.363], [4.694, 7.516, 12.998], [3.71, 2.561, 18.9], [4.516, 0.774, 17.22]]}, "structure_after_r2SCAN": {"cell_angstrom": [10.5, 10.5, 28.0], "elements": "Si O O O O O O O O O Si O Si O O Si Si Si O O O O Si O O O O O Si O O Si O O O Si Si O O O O O O O O Si O Si O O Si Si Si O Si Si Si Si O O Si O O Si O O O Si O O Si O O O Hf Hf Hf O O Hf Hf O O O O Hf O O O Hf O O Hf O O O Hf O O Hf Hf Hf O Hf O O O O Hf O Hf O O O Hf Hf O O O O Hf O Hf O Hf O O O O Hf O O O O O O O Hf O O O O Hf Hf Be Be Ta Ta O O O O O Be O O O Be Be Be O O O", "tags": "1011111110001011000010010010010011111100010010001011111110001100110001112112111111112222111212121212212112212222211121222121221212221121112112221111111111111111111", "positions_angstrom": [[6.79, 4.404, 11.705], [1.604, 3.578, 8.554], [8.753, 1.559, 9.812], [0.363, 2.716, 10.627], [7.941, 5.51, 11.825], [8.092, 9.587, 9.611], [7.265, 0.374, 11.727], [5.916, 4.686, 10.324], [5.523, 9.444, 10.452], [5.848, 6.997, 8.917], [1.526, 3.075, 7.021], [8.261, 9.441, 5.29], [8.293, 1.571, 11.396], [1.726, 1.472, 6.955], [9.944, 7.113, 11.755], [0.82, 6.796, 11.003], [8.939, 3.014, 5.936], [4.393, 4.19, 6.963], [9.164, 0.213, 7.413], [5.529, 4.785, 5.904], [4.063, 1.19, 10.209], [5.599, 0.946, 6.118], [9.341, 0.075, 5.795], [0.732, 2.864, 15.551], [7.541, 5.536, 7.474], [2.897, 3.779, 6.357], [1.984, 1.155, 11.887], [0.413, 10.182, 5.533], [8.28, 0.438, 8.733], [1.986, 6.944, 12.199], [4.138, 5.215, 8.196], [7.196, 8.347, 5.922], [0.934, 5.286, 10.468], [7.493, 8.159, 11.644], [0.583, 0.009, 10.016], [0.557, 1.19, 11.144], [1.482, 9.303, 9.389], [8.315, 10.062, 14.444], [1.435, 9.415, 7.773], [3.192, 10.084, 5.885], [8.231, 4.339, 5.232], [7.551, 2.97, 11.682], [5.116, 2.912, 7.658], [6.744, 0.899, 8.448], [8.437, 6.754, 9.619], [7.1, 5.345, 5.914], [7.702, 2.66, 6.959], [7.386, 6.855, 8.418], [2.962, 9.336, 10.023], [7.171, 6.848, 5.234], [1.439, 3.798, 10.119], [4.964, 5.746, 9.504], [3.329, 1.997, 11.426], [4.236, 2.262, 12.648], [4.31, 10.176, 9.709], [8.424, 6.908, 11.244], [7.065, 9.508, 10.884], [1.708, 10.411, 6.517], [7.702, 8.119, 7.451], [9.097, 1.572, 5.144], [4.777, 4.93, 14.17], [0.251, 10.645, 15.007], [4.488, 10.1, 8.114], [6.295, 1.896, 7.256], [0.96, 7.831, 9.791], [9.731, 1.01, 12.112], [5.653, 8.899, 5.94], [4.717, 10.113, 6.505], [10.487, 3.394, 6.447], [2.846, 3.444, 10.814], [3.67, 6.71, 12.112], [3.896, 6.334, 10.569], [4.478, 6.436, 22.674], [8.738, 6.54, 18.753], [4.897, 6.39, 17.363], [5.917, 9.939, 21.147], [10.162, 3.061, 17.391], [6.216, 4.81, 17.108], [6.995, 10.382, 16.657], [7.619, 1.198, 18.473], [2.364, 8.182, 18.547], [1.0, 5.4, 14.429], [6.903, 2.38, 16.763], [6.178, 6.439, 19.058], [2.036, 6.438, 22.623], [0.666, 2.938, 21.142], [9.729, 9.937, 22.674], [4.802, 1.188, 20.856], [0.9, 6.427, 18.998], [4.96, 3.112, 17.252], [8.938, 8.192, 16.64], [10.051, 8.188, 20.859], [5.0, 9.751, 17.166], [4.803, 8.187, 20.86], [8.862, 1.987, 14.27], [10.052, 4.688, 20.858], [-0.127, 9.954, 17.188], [2.036, 2.938, 22.615], [6.414, 7.912, 17.072], [8.582, 4.686, 22.251], [5.92, 2.937, 21.152], [7.568, 4.689, 18.553], [9.729, 6.437, 22.674], [7.647, 8.257, 18.631], [3.558, 9.869, 18.752], [4.802, 4.686, 20.86], [2.078, 1.185, 20.66], [9.043, 4.728, 17.053], [0.667, 6.438, 21.148], [2.036, 9.941, 22.62], [3.33, 4.685, 22.248], [7.287, 2.94, 22.63], [7.33, 4.683, 20.667], [3.465, 5.37, 13.151], [2.353, 4.698, 18.57], [10.19, 6.485, 17.363], [7.33, 1.193, 20.667], [0.946, 2.984, 18.939], [7.329, 8.187, 20.666], [4.477, 9.937, 22.671], [3.33, 1.186, 22.246], [6.133, 2.915, 19.009], [5.916, 6.436, 21.15], [5.484, 9.034, 15.088], [3.331, 8.186, 22.249], [7.287, 9.941, 22.62], [6.199, 9.931, 18.959], [2.08, 4.689, 20.661], [0.993, 9.934, 18.973], [8.581, 8.187, 22.25], [9.73, 2.936, 22.671], [10.051, 1.187, 20.856], [0.941, 8.156, 17.063], [5.998, 1.417, 14.311], [4.478, 2.935, 22.674], [3.447, 6.437, 18.864], [3.695, 4.74, 17.044], [2.588, 1.113, 18.599], [7.287, 6.438, 22.622], [8.837, 9.918, 18.652], [7.097, 7.319, 14.189], [2.079, 8.187, 20.665], [0.667, 9.938, 21.146], [8.582, 1.187, 22.25], [1.943, 5.801, 13.463], [0.967, 1.361, 15.569], [7.385, 8.635, 15.363], [7.499, 1.308, 15.295], [9.201, 1.264, 16.969], [1.395, 0.936, 17.017], [5.886, 4.615, 13.02], [4.936, 6.25, 15.079], [8.693, 2.921, 18.849], [9.594, 0.567, 14.08], [3.778, 8.121, 17.009], [4.588, 3.524, 14.952], [1.015, 4.87, 16.987], [1.056, 4.349, 15.454], [4.872, 2.325, 13.962], [5.378, 7.639, 14.22], [4.626, 7.702, 12.825], [3.478, 2.941, 18.729], [4.267, 1.146, 17.031]]}, "run_times": ["melt and quench of 2 cells with the learned potential PET-MAD, 64 runs (163 atoms): 3,108 to 7,064 s each on 4 vCPUs (AMD EPYC).", "r²SCAN relaxation, 128 runs (163 atoms): 104 to 1,560 s each on 16 vCPUs (AMD EPYC, Intel Xeon).", "HSE06 single point, 4 runs (163 atoms): 369 to 661 s each on 16 vCPUs (AMD EPYC, Intel Xeon)."]}